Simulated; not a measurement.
{"material": "amorphous SiO₂/largely crystalline HfO₂ with an oxide layer of 75% Dy and 25% Ge", "family": "dipole layers between amorphous silica and largely crystalline hafnia", "design": {"dopant": "Ge", "codopant": "Dy", "share": 75}, "added_cations_1e14_per_cm2": {"Dy": 5.44, "Ge": 1.81}, "method": "Learned potentials made this structure. NEP89 quenched the two films, and PET-MAD relaxed them, and then, with every mass set to 25 u, melted the middle of the stack at 5000 K, held it at 3200 K for 4.5 ps, cooled it to 1400 K in 9 ps and then to 100 K, and relaxed it. r²SCAN in our DFT code at 500 eV (PAW, Γ point, dipole correction) then relaxed it for up to 12 steps, towards 0.12 eV/Å. Atoms tagged 0 stayed where the potentials put them, and those tagged 2 moved as one body. The undoped stacks' and crystalline oxides' values were calculated beforehand in our DFT code, with the same PAW files. A threshold shift is the vacuum step of a blank, which is the same stack with a layer of HfO₂, less this stack's. The learned potential is poor for open 4f shells, so it melted Y in place of Dy, and only the DFT relaxation tells the two apart. There Dy is trivalent, with its 4f electrons held in the core, so their levels are left out of the gap.", "check_against_measurements": "This method missed its check: for six elements, differences between mean shifts were 0.32 V off, where 0.25 was allowed and predicting no change gives 0.44. That supports a large change's direction, and not its size. The other quantities are unchecked. Measured with Dy alone, in other stacks: about −0.25 V from a 1 nm cap, of which an unknown share reached the interface (Van Elshocht et al., Journal of Vacuum Science and Technology B 27, 209, 2009). No measured shift was compared for Ge.", "limits": "There is no silicon channel, gate metal or fixed charge, and the layer was put at the interface by hand. The potentials have no explicit long-range electrostatics. PET-MAD's energies favour large dipoles more than r²SCAN's do, so it probably exaggerates differences between layers. The slab's free faces can set its gap. The melt's height is fixed by an assumed volume for each oxide, which the added thickness mostly repeats.", "note": "This is one small glass. Its step scatters from glass to glass by 0.6 to 1.2 V, depending on the layer, so only the mean of many is a prediction. A state's shares are as our DFT code divides it among the atoms, and another division would give other shares.", "caution": "Some of these results are doubtful; see the notes after them.", "zero_of_the_shifts": "The blank only adds HfO₂ to HfO₂, which should shift nothing, yet its vacuum step lies 0.26 ± 0.05 V from that of the stack with no layer, for an unknown cause. So the zero of these shifts is unsure by about that much, and those from the blank were mostly more negative than the measured ones.", "threshold_shift_of_all_cells_V": {"mean": -0.312, "standard_error": 0.073, "cells": 125, "mean_from_the_stack_with_no_layer": -0.043}, "r2SCAN": {"vacuum_step_hafnia_less_silica_eV": -1.472, "slab_gap_eV": 3.884, "highest_filled_state_shares": {"O": 0.95, "Si": 0.04, "Hf": 0.0, "Dy": 0.01, "Ge": 0.0}, "lowest_empty_state_shares": {"O": 0.4, "Si": 0.0, "Hf": 0.58, "Dy": 0.0, "Ge": 0.01}, "threshold_shift_V": -0.121, "largest_force_left_eV_per_angstrom": 0.057, "dopants": {"Dy": {"effective_coordination_number": 5.6, "oxygen_bond_angstrom": 2.311, "share_of_its_oxygens_on_Si": 0.52, "share_of_its_oxygens_on_Hf": 0.48}, "Ge": {"effective_coordination_number": 3.97, "oxygen_bond_angstrom": 1.755, "share_of_its_oxygens_on_Si": 0.12, "share_of_its_oxygens_on_Hf": 0.62}}, "Si_O_Si_bridges": 42, "oxygens_on_one_Si": 12, "O_O_bonds": 0}, "structure_from_the_learned_potentials": {"cell_angstrom": [10.5, 10.5, 29.0], "elements": "O O O Si O O Si O O Si Si Si O O Si Si O Si O Si O Si Si Si O O Si O Si O O O Si Si O O Si O O Si O O Si O O O O O O O O O O Si O Si Si O O Si O O O O O O O O Si O O O O O O O Hf Hf Hf Hf Hf Hf O Hf O Hf O O O O Hf O Hf O O O Hf O O Hf O O O O O O Hf Hf O O O O Hf Hf O O O O O O O O O O Hf O O O O O Hf Hf Hf Hf O Hf O Hf O O O O O Hf O Dy O O Dy O Dy O O Dy O O O O Ge O Ge O Dy Dy O", "tags": "100100001000001110111101111100100010100001000010111100110001100001110101211222212111111212221122221122111111212121212111212221212211222212121221111111111111111111111", "positions_angstrom": [[9.63, 1.222, 12.999], [1.394, 6.51, 7.344], [8.62, 4.161, 5.087], [9.204, 2.233, 14.199], [8.257, 10.079, 8.627], [5.277, 7.773, 5.559], [3.845, 8.242, 6.127], [9.301, 0.424, 6.525], [4.441, 8.404, 9.98], [4.896, 7.31, 8.837], [1.675, 0.043, 8.712], [8.517, 4.153, 8.215], [9.757, 8.275, 7.258], [2.667, 0.768, 7.675], [8.927, 8.86, 9.94], [7.045, 2.249, 11.052], [5.918, 2.65, 12.157], [6.628, 7.547, 6.413], [4.858, 5.94, 9.73], [3.547, 1.006, 10.916], [4.059, 2.075, 9.818], [9.779, 7.599, 15.681], [4.367, 3.67, 6.13], [4.384, 8.746, 11.573], [9.684, 9.904, 10.99], [8.28, 3.265, 11.3], [8.247, 4.865, 11.076], [10.46, 2.339, 15.272], [2.022, 5.938, 5.962], [6.277, 7.185, 7.98], [7.818, 8.111, 10.82], [3.202, 4.806, 5.995], [3.911, 0.792, 6.665], [8.727, 9.536, 7.176], [6.504, 2.516, 9.536], [3.847, 7.892, 7.731], [8.796, 0.069, 12.167], [3.892, 2.138, 5.707], [4.679, 3.568, 7.719], [0.535, 7.675, 8.065], [0.061, 2.708, 6.256], [6.795, 5.42, 11.614], [7.195, 4.681, 5.757], [7.486, 8.92, 6.345], [1.434, 8.998, 8.309], [0.747, 5.16, 5.245], [0.303, 8.839, 15.386], [3.81, 9.864, 5.884], [10.131, 7.719, 9.502], [7.531, 0.777, 11.416], [9.616, 6.812, 14.275], [5.952, 8.463, 14.821], [7.202, 4.192, 7.295], [10.064, 4.243, 5.906], [9.297, 5.695, 11.945], [5.248, 5.848, 11.304], [5.148, 2.332, 8.647], [7.341, 6.294, 5.696], [0.371, 0.977, 8.511], [4.49, 3.224, 12.623], [2.267, 0.251, 10.243], [2.702, 7.331, 5.372], [9.688, 4.899, 7.358], [8.979, 2.593, 8.331], [5.714, 4.137, 5.279], [4.292, 4.703, 11.935], [5.313, 7.343, 12.028], [8.346, 5.07, 9.502], [9.943, 1.676, 7.38], [3.374, 8.724, 12.811], [5.21, 1.019, 7.661], [4.639, 10.397, 11.412], [9.943, 0.832, 23.913], [4.654, 9.112, 17.271], [9.792, 0.419, 16.934], [1.194, 3.225, 21.897], [2.946, 4.642, 22.378], [1.194, 1.979, 23.485], [8.199, 7.224, 23.488], [9.904, 2.49, 17.293], [6.446, 4.643, 22.378], [8.026, 0.127, 19.24], [2.942, 9.448, 20.08], [10.417, 6.025, 18.825], [2.67, 1.678, 20.337], [2.022, 5.744, 16.618], [6.593, 5.317, 20.195], [8.205, 8.473, 21.906], [7.808, 1.739, 14.842], [1.195, 5.752, 22.098], [9.946, 9.888, 22.391], [1.197, 8.474, 21.905], [1.34, 0.126, 19.679], [0.845, 1.78, 18.628], [9.949, 8.52, 23.868], [2.945, 8.522, 23.861], [8.195, 1.977, 23.483], [2.943, 3.275, 23.853], [1.438, 4.865, 14.945], [7.491, 4.027, 18.694], [9.944, 3.273, 23.858], [4.694, 0.504, 22.094], [8.379, 5.918, 18.497], [4.736, 6.918, 18.671], [9.816, 7.189, 20.238], [0.931, 3.506, 12.823], [4.586, 4.964, 18.849], [1.435, 3.358, 19.766], [4.697, 5.756, 22.09], [8.334, 8.166, 16.166], [6.442, 3.274, 23.849], [0.684, 4.185, 17.86], [2.943, 9.89, 22.387], [7.876, 7.069, 20.171], [2.95, 6.08, 23.906], [6.356, 0.421, 20.279], [8.197, 0.5, 22.099], [2.102, 0.43, 15.421], [5.169, 0.511, 15.483], [9.916, 10.251, 20.168], [2.944, 0.834, 23.909], [8.226, 9.522, 13.285], [1.193, 0.502, 22.1], [4.692, 3.23, 21.895], [6.444, 9.891, 22.387], [4.214, 1.135, 18.306], [6.446, 6.08, 23.906], [6.117, 4.835, 17.35], [8.201, 3.225, 21.897], [8.197, 5.753, 22.094], [3.203, 8.203, 18.427], [4.725, 1.669, 20.16], [4.693, 1.98, 23.479], [4.698, 7.226, 23.485], [9.946, 6.078, 23.911], [9.946, 4.64, 22.383], [6.966, 0.291, 17.468], [1.197, 7.225, 23.489], [1.572, 9.609, 17.883], [6.448, 8.522, 23.858], [3.048, 4.465, 20.169], [4.696, 8.478, 21.902], [6.442, 0.833, 23.907], [10.391, 4.957, 13.522], [2.996, 7.452, 16.272], [7.577, 7.358, 13.005], [8.538, 2.182, 18.871], [3.412, 4.548, 17.331], [6.711, 3.866, 15.279], [4.361, 3.354, 14.218], [7.388, 10.119, 15.28], [8.374, 3.704, 16.843], [7.52, 8.668, 19.13], [3.83, 9.141, 14.909], [1.872, 6.663, 18.612], [10.247, 4.459, 20.2], [10.499, 6.632, 16.784], [6.817, 5.883, 14.779], [5.206, 0.285, 17.208], [3.332, 2.053, 12.229], [0.815, 10.195, 16.359], [8.82, 3.815, 13.959], [6.398, 7.088, 16.551], [2.092, 2.651, 14.344], [5.685, 3.162, 19.283]]}, "structure_after_r2SCAN": {"cell_angstrom": [10.5, 10.5, 29.0], "elements": "O O O Si O O Si O O Si Si Si O O Si Si O Si O Si O Si Si Si O O Si O Si O O O Si Si O O Si O O Si O O Si O O O O O O O O O O Si O Si Si O O Si O O O O O O O O Si O O O O O O O Hf Hf Hf Hf Hf Hf O Hf O Hf O O O O Hf O Hf O O O Hf O O Hf O O O O O O Hf Hf O O O O Hf Hf O O O O O O O O O O Hf O O O O O Hf Hf Hf Hf O Hf O Hf O O O O O Hf O Dy O O Dy O Dy O O Dy O O O O Ge O Ge O Dy Dy O", "tags": "100100001000001110111101111100100010100001000010111100110001100001110101211222212111111212221122221122111111212121212111212221212211222212121221111111111111111111111", "positions_angstrom": [[9.638, 1.278, 12.866], [1.394, 6.51, 7.344], [8.62, 4.161, 5.087], [9.183, 2.334, 14.012], [8.257, 10.079, 8.627], [5.277, 7.773, 5.559], [3.845, 8.242, 6.127], [9.301, 0.424, 6.525], [4.474, 8.439, 9.945], [4.896, 7.31, 8.837], [1.675, 0.043, 8.712], [8.517, 4.153, 8.215], [9.757, 8.275, 7.258], [2.667, 0.768, 7.675], [8.923, 8.853, 9.902], [7.061, 2.276, 10.998], [5.937, 2.654, 12.12], [6.628, 7.547, 6.413], [4.822, 5.944, 9.714], [3.549, 0.99, 10.92], [4.081, 2.052, 9.83], [9.72, 7.7, 15.441], [4.367, 3.67, 6.13], [4.336, 8.728, 11.533], [9.71, 9.894, 10.93], [8.28, 3.307, 11.236], [8.217, 4.907, 11.014], [10.43, 2.459, 15.094], [2.022, 5.938, 5.962], [6.277, 7.185, 7.98], [7.787, 8.127, 10.758], [3.202, 4.806, 5.995], [3.911, 0.792, 6.665], [8.727, 9.536, 7.176], [6.508, 2.558, 9.498], [3.847, 7.892, 7.731], [8.815, 0.102, 12.07], [3.892, 2.138, 5.707], [4.679, 3.568, 7.719], [0.535, 7.675, 8.065], [0.061, 2.708, 6.256], [6.773, 5.44, 11.588], [7.195, 4.681, 5.757], [7.486, 8.92, 6.345], [1.434, 8.998, 8.309], [0.747, 5.16, 5.245], [0.253, 8.921, 15.125], [3.81, 9.864, 5.884], [10.13, 7.701, 9.49], [7.551, 0.799, 11.308], [9.564, 6.879, 14.062], [5.87, 8.52, 14.659], [7.202, 4.192, 7.295], [10.064, 4.243, 5.906], [9.311, 5.757, 11.783], [5.223, 5.85, 11.281], [5.148, 2.332, 8.647], [7.341, 6.294, 5.696], [0.371, 0.977, 8.511], [4.504, 3.219, 12.576], [2.276, 0.238, 10.241], [2.702, 7.331, 5.372], [9.688, 4.899, 7.358], [8.979, 2.593, 8.331], [5.714, 4.137, 5.279], [4.276, 4.683, 11.875], [5.256, 7.336, 12.004], [8.267, 5.116, 9.445], [9.943, 1.676, 7.38], [3.231, 8.67, 12.675], [5.21, 1.019, 7.661], [4.627, 10.382, 11.461], [9.775, 0.91, 23.61], [4.498, 9.284, 17.068], [9.664, 0.495, 16.652], [1.026, 3.303, 21.594], [2.778, 4.72, 22.076], [1.025, 2.057, 23.182], [8.031, 7.302, 23.185], [9.786, 2.566, 17.057], [6.277, 4.721, 22.075], [7.869, 0.223, 18.982], [2.82, 9.575, 19.822], [10.282, 6.12, 18.563], [2.52, 1.766, 20.056], [1.946, 5.838, 16.414], [6.436, 5.428, 19.914], [8.037, 8.551, 21.603], [7.786, 1.836, 14.652], [1.027, 5.83, 21.795], [9.778, 9.966, 22.088], [1.029, 8.552, 21.602], [1.183, 0.203, 19.417], [0.686, 1.848, 18.386], [9.781, 8.598, 23.565], [2.777, 8.6, 23.558], [8.027, 2.055, 23.18], [2.775, 3.353, 23.551], [1.436, 4.941, 14.739], [7.391, 4.098, 18.48], [9.776, 3.351, 23.556], [4.526, 0.582, 21.792], [8.232, 6.033, 18.202], [4.643, 7.014, 18.405], [9.662, 7.291, 19.956], [0.894, 3.522, 12.667], [4.497, 5.058, 18.62], [1.292, 3.441, 19.487], [4.528, 5.834, 21.787], [8.276, 8.265, 15.924], [6.274, 3.352, 23.546], [0.58, 4.272, 17.61], [2.775, 9.968, 22.084], [7.727, 7.178, 19.866], [2.782, 6.158, 23.604], [6.175, 0.476, 19.985], [8.029, 0.578, 21.796], [2.012, 0.539, 15.218], [5.063, 0.585, 15.19], [9.754, 10.319, 19.886], [2.776, 0.912, 23.607], [8.225, 9.575, 13.184], [1.024, 0.58, 21.797], [4.524, 3.308, 21.592], [6.276, 9.969, 22.084], [4.069, 1.356, 17.974], [6.278, 6.158, 23.603], [6.008, 4.883, 17.124], [8.032, 3.303, 21.594], [8.029, 5.831, 21.792], [3.102, 8.294, 18.195], [4.562, 1.75, 19.872], [4.525, 2.058, 23.176], [4.53, 7.304, 23.182], [9.777, 6.156, 23.608], [9.778, 4.718, 22.08], [6.813, 0.453, 17.224], [1.028, 7.303, 23.186], [1.441, 9.688, 17.64], [6.279, 8.6, 23.556], [2.903, 4.541, 19.886], [4.528, 8.556, 21.6], [6.274, 0.911, 23.604], [10.406, 5.027, 13.329], [2.913, 7.548, 16.078], [7.549, 7.417, 12.932], [8.404, 2.243, 18.637], [3.316, 4.634, 17.11], [6.65, 3.929, 15.085], [4.38, 3.407, 14.16], [7.286, 10.214, 15.091], [8.276, 3.794, 16.644], [7.365, 8.754, 18.8], [3.737, 9.196, 14.737], [1.745, 6.767, 18.394], [10.056, 4.534, 19.907], [10.419, 6.725, 16.545], [6.803, 5.958, 14.62], [5.058, 0.442, 16.926], [3.338, 2.053, 12.216], [0.706, 10.285, 16.108], [8.812, 3.919, 13.793], [6.373, 7.147, 16.374], [2.069, 2.721, 14.228], [5.59, 3.243, 19.072]]}, "notes_on_the_results": {"known_limit": "Where our DFT code holds a lanthanide's 4f shell in the core, it uses pslibrary's PAW files with an added f projector. That projector was set by agreement with VASP, so a repeat in VASP isn't wholly independent. "}, "run_times": ["melt and quench of 2 cells with the learned potential PET-MAD, 64 runs (165 atoms): 2,456 to 5,057 s each on 4 vCPUs (AMD EPYC, Intel Xeon).", "r²SCAN relaxation in our DFT code, 128 runs (165 atoms): 150 to 1,393 s each on 16 vCPUs (AMD EPYC, Intel Xeon).", "HSE06 single point in our DFT code, 3 runs (165 atoms): 461 to 1,679 s each on 16 vCPUs (AMD EPYC, Intel Xeon)."]}